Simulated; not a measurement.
{"formula": "IrSbAs", "space_group": "P2_1/c", "property": "point defect", "of": {"defect": "Se on As's site"}, "method": {"name": "DD-RSH-CAM supercell at one k-point, with the atoms held where r²SCAN left them after a search in PBEsol, and corrected for its size", "program": "Our DFT code for the hybrid's energies, with VASP 6.6.1 for the search and the defect's orbitals, our DFT code for the band gap and the permittivities, and pydefect 0.10.1 for the correction", "known_error": "Seventeen donors' levels were 0.19 eV from measured ones on average, but the six deeper than 0.1 eV were 0.4 off and the worst 1.7. Those checks against measurement, and any on this hybrid's levels in the notes, took its energies from VASP, and weren't repeated with our DFT code's, which are used here."}, "notes": ["Charges from +1 to −1 were calculated, in a supercell of 48 atoms whose images lie 9.5 Å apart. There, at one mean-value k-point, away from Γ, VASP relaxed eleven defect structures with PBEsol, and then, with r²SCAN, the best at each charge that the defect held. A relaxation stops, often at its first step in the second functional, once it is predicted to gain under 4 meV more in the first or 8 meV in the second, and that gain is counted. One that runs out of steps may have up to 50 meV left. The size correction (after Kumagai and Oba) uses a static permittivity of 26 to 28 by axis.", "Only the nearest neighbours are listed, so longer bonds may be left out."], "caution": "The crystal's structure or ground state is in some doubt; see the notes after the results.", "values": {"host_band_gap_eV": 1.09, "stable_charges": [1, -1], "further_charges_may_be_stable": true, "transition_levels": [{"charges": "+1/-1", "above_valence_band_eV": 0.67, "below_conduction_band_eV": 0.42}]}, "structure": {"cell": {"a": 6.383, "b": 6.344, "c": 6.442, "beta": 113.64}, "sites": [["Ir", "4e", 0.2153, 0.008, 0.204], ["Sb", "4e", 0.3459, 0.6276, 0.1301], ["As", "4e", 0.1524, 0.136, 0.8226]], "relaxed_in": "r²SCAN", "starting_structure": "a calculated one from the Alexandria database"}, "ground_state": {"method": "r²SCAN", "program": "our DFT code", "energy_above_hull_meV_per_atom": 0, "magnetic_order": "none"}, "notes_on_the_results": {"notes": ["VASP then ran DD-RSH-CAM on three of the defect's structures and on the perfect cell, with the atoms held. Those are the states that were stable in r²SCAN or might become so, and the hybrid hasn't tested any other charge. The valence-band top is the perfect cell's highest level, moved by r²SCAN's step from its k-point to the true top, and the gap of 1.1 eV is DD-RSH-CAM's by our DFT code. These values leave out spin–orbit coupling, which narrows the ground state's gap by 0.05 eV. DD-RSH-CAM's share of exact exchange falls from 100% at short range to 5% at long range, which is the inverse of the crystal's electronic permittivity, and is half way between at 0.4 Å. Where a band edge is made of d levels whose shell isn't full, DD-RSH-CAM's gap can be far too wide: by 1 to 3 eV in the monoxides from MnO to NiO (Liu et al., 2020, J. Phys.: Condens. Matter 32, 015502). In our tests it is 0.7 eV too wide in TiO₂, whose shell is empty, and in LiCoO₂, whose cobalt has no moment, it is 6.5 eV where HSE06 gives 4.2. Our DFT code then ran each of VASP's DD-RSH-CAM supercells again, with its own PAW files, starting from VASP's spins, and sought no other spin. The hybrid's energies and forces, the potentials for its size corrections and the perfect cell's levels are all our DFT code's. VASP's runs give only the shapes and heights of the defect's orbitals, which decide whether a state counts, and the atoms' shares of the spin.", "As the Fermi level rises through the gap, the defect's charge goes from +1 to −1. (+1/−1) lies 0.67 eV above the valence-band top and 0.42 eV below the conduction-band bottom. It takes more than one electron at once, but there the charge 0 lies 0.04 eV higher, so near that a negative U isn't shown.", "Counting from the valence-band top, the study from r²SCAN's energies, in HSE06's gap of 1.3 eV, has (+1/−1) at 0.90 eV. That puts (+1/−1) 0.37 eV below HSE06's conduction-band bottom.", "At a charge of +1, it has 3 Ir at 2.45 to 2.49 Å and 1 Sb at 2.72 Å, where As had 3 Ir at 2.46 Å and 1 Sb at 2.66 Å. At a charge of −1, it has 3 Ir at 2.55 Å and 1 Sb at 2.70 Å, where As had 3 Ir at 2.46 Å and 1 Sb at 2.66 Å.", "The remaining notes are on the crystal's structure and ground state.", "Without spin–orbit coupling, a narrow gap in r²SCAN of a compound of Sb, Te, Hg or Tl can be too wide as well as too narrow."]}, "run_times": {"this_property": ["Our DFT code, r²SCAN DFPT permittivity and Born charges with their ground state (12 atoms, 96 k-points, 490-point k-mesh for the density and further k-points of its own for the field's response): 5.7 min on 16 vCPUs (Intel Xeon).", "Our DFT code, RPA@r²SCAN dielectric matrix at one q-point with its ground state (12 atoms, 4 k-points, 997 empty bands, 150 eV screening cutoff): 36 s on 16 vCPUs (Intel Xeon).", "Our DFT code, DD-RSH-CAM single point (12 atoms, 72 k-points): 2.5 min on 16 vCPUs (Intel Xeon).", "Our DFT code, DD-RSH-CAM's screened stand-in single point with band energies (12 atoms, 72 k-points, bands at 5 k-points): 4.0 min on 16 vCPUs (Intel Xeon).", "Our DFT code, r²SCAN single point (12 atoms, 40 k-points): 13 s on 4 vCPUs (AMD EPYC).", "Our DFT code, HSE06 single point with band energies (12 atoms, 72 k-points, bands at 5 k-points): 4.0 min on 16 vCPUs (AMD EPYC).", "Our DFT code, r²SCAN single point with band energies (12 atoms, 80 k-points, bands at 4 k-points): 13 s on 4 vCPUs (AMD EPYC).", "Our DFT code, r²SCAN DFPT Γ-point phonons, permittivity and Born charges with their ground state (12 atoms, 96 k-points, 490-point k-mesh for the density and further k-points of its own for the field's response): 3.8 min on 16 vCPUs (AMD EPYC).", "pydefect, finite-size charge corrections, 14 runs: 1 to 5 s each on 4 vCPUs, summing to 33 s.", "Our DFT code, DD-RSH-CAM single point of a supercell, 4 runs (48 atoms, 1 k-point): from 3.4 min to 11 min (spin-polarised) on 4 vCPUs (Intel Xeon), summing to 24 min.", "Its runs, timed or not, include those on the perfect crystal, and the semilocal search for the defect's structures."]}}